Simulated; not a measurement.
{"formula": "KSnBr3", "space_group": "Cmcm", "property": "electric field gradients and quadrupole couplings", "method": {"name": "r²SCAN+rVV10", "program": "dft", "known_error": "In our tests on 74 crystals, 83 quadrupole couplings of various elements lay typically 10% from the measured ones, and within 25% four times in five, though small ones can be far off."}, "notes": ["The gradients are for atoms at rest. Vzz is the tensor's principal value of largest size. A coupling is the size of eQVzz/h, for the isotope's tabulated quadrupole moment Q (Stone, IAEA, INDC(NDS)-0833, 2021). A site's number counts its element's sites in the structure's order.", "Spin–orbit coupling is left out, which can move the gradients at and beside Sn. In our tests it moved some heavy elements' by next to nothing, and Bi's in Bi₂Se₃ by over half.", "The remaining notes are on the crystal's structure and ground state.", "The gap of a halide in r²SCAN+rVV10 is typically 25 to 35% too narrow, by our tests.", "With spin–orbit coupling a gap in r²SCAN+rVV10 is usually too narrow, so it needn't be nearer the real one than the gap without."], "caution": "The crystal's structure or ground state is in some doubt; see the notes after the results.", "values": {"sites": {"K": {"Vzz_1e21_V_per_m2": 0.29, "asymmetry": 0.62, "isotope": "39K", "quadrupole_coupling_size_MHz": 0.426, "highest_NQR_line_MHz": 0.226}, "Sn": {"Vzz_1e21_V_per_m2": -2.15, "asymmetry": 0.59}, "Br1": {"Vzz_1e21_V_per_m2": 18.1, "asymmetry": 0.58, "Vzz_axis": "along c", "isotope": "79Br", "quadrupole_coupling_size_MHz": 135, "highest_NQR_line_MHz": 71.3}, "Br2": {"Vzz_1e21_V_per_m2": -13.1, "asymmetry": 0.13, "Vzz_axis": "at 87° to its shortest bond (to Sn)", "isotope": "79Br", "quadrupole_coupling_size_MHz": 97.7, "highest_NQR_line_MHz": 49.0}}}, "structure": {"cell": {"a": 4.316, "b": 13.951, "c": 10.934}, "sites": [["K", "4c", 0, 0.2495, 0.25], ["Sn", "4a", 0, 0, 0], ["Br", "4c", 0, 0.9239, 0.25], ["Br", "8f", 0, 0.358, 0.5571]], "relaxed_in": "r²SCAN+rVV10", "starting_structure": "a calculated one from the Open Quantum Materials Database"}, "ground_state": {"method": "r²SCAN+rVV10", "program": "dft", "energy_above_hull_meV_per_atom": 15, "magnetic_order": "none"}, "notes_on_the_results": {"notes": ["By Löwdin's projections, Br1's p orbital along the axis of Vzz holds 1.68 electrons, and the two across it 1.91 each on average; Br2's p orbital along the axis of Vzz holds 1.94 electrons, and the two across it 1.78 each on average. These counts move charge from anions to cations, so they compare only between sites with like neighbours, and to about 0.03 electron. In our tests such counts followed large changes of a gradient, but not always those of about 10%.", "The remaining notes are on the crystal's structure and ground state.", "Another structure of this formula, one from the Materials Project in space group Pnma, lies 11 meV per atom below the crystal."]}, "run_times": {"this_property": ["r²SCAN+rVV10 single point with electric field gradients (10 atoms, 144 k-points): 16 s on 4 vCPUs (Intel Xeon).", "r²SCAN+rVV10 single point (10 atoms, 144 k-points): 23 s on 4 vCPUs (Intel Xeon).", "Together these used 2.6 vCPU-minutes."]}}